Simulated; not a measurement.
{"formula": "VP4", "space_group": "C2/c", "property": "plasma frequency and Fermi velocity", "method": {"name": "r²SCAN", "program": "The DFT code and BoltzTraP2 26.3.1", "known_error": "In our tests on 28 metals, its plasma frequencies missed the measured ones by 13% in the median and were mostly too high, most of all in the magnets Fe and FeSn, at 1.7 and 2.6 times the measured."}, "notes": ["BoltzTraP2 interpolated the bands from 556 irreducible k-points. The sums over the Fermi surface are at 300 K, without spin–orbit coupling. The plasma frequency is Drude's, unscreened. All electrons are taken to have one mean free path λ, which isn't calculated. Correlations that make electrons heavier are left out.", "These are the figures of the magnetic order that is given, and can change much with that order.", "The remaining notes are on the crystal's structure and ground state.", "A crystal with this formula and space group has been made, but this one began from another, predicted structure, and needn't have the same arrangement of atoms.", "r²SCAN can give a metal moments that are too large, or that the real one lacks, and can choose the wrong order."], "values": {"plasma_frequency_eV": 2.14, "rms_fermi_velocity_1e5_m_per_s": 3.44, "resistivity_times_mean_free_path_1e-16_ohm_m2": 40.7, "lowest_plasma_frequency_eV": 1.71, "highest_plasma_frequency_eV": 2.77, "resistivity_times_mean_free_path_along_best_axis_1e-16_ohm_m2": 29.7, "resistivity_times_mean_free_path_along_worst_axis_1e-16_ohm_m2": 53.0, "spin_polarisation_of_current_percent": 7}, "structure": {"cell": {"a": 5.285, "b": 11.087, "c": 11.179, "beta": 94.63}, "sites": [["V", "4c", 0.25, 0.25, 0], ["V", "4e", 0, 0.6155, 0.25], ["P", "8f", 0.0577, 0.4121, 0.5418], ["P", "8f", 0.0687, 0.0924, 0.5279], ["P", "8f", 0.1911, 0.2692, 0.2187], ["P", "8f", 0.1941, 0.0449, 0.7181]], "relaxed_in": "r²SCAN", "starting_structure": "a guess, made by putting other elements into another crystal's structure, and relaxing or resizing it with learned potentials"}, "ground_state": {"method": "r²SCAN", "program": "dft", "energy_above_hull_meV_per_atom": 21, "magnetic_order": "ferrimagnetic"}, "notes_on_the_results": {"notes": ["The plasma frequency is 2.77 eV along b, 1.79 at 23° from [101] and 1.71 at 17° from [10−1], with a root mean square of 2.14.", "The resistivity times λ is 29.7 × 10⁻¹⁶ Ω m² along b, 47.1 at 19° from the normal to the ab plane and 53.0 at 19° from a, with a harmonic mean of 40.7.", "The mean plasma frequency is 1.57 eV for the majority spin and 1.46 eV for the minority spin, which add in squares. In these sums the two spins have 0.10 and 0.14 states per eV and atom, with root-mean-square velocities of 3.85 and 3.11 × 10⁵ m/s. With one relaxation time, the current's spin polarisation is 7%, in favour of the majority spin.", "The remaining notes are on the crystal's structure and ground state.", "The crystal lies 21 meV per atom above another structure of this formula, a measured one (COD 1536132) in space group C2/c too but with its atoms arranged differently."]}, "run_times": {"this_property": ["r²SCAN single point with band energies, 5 runs (20 atoms, 320 k-points, spin-polarised): from 34 s (bands at 93 k-points) to 89 s (bands at 320 k-points) on 16 vCPUs (AMD EPYC), summing to 5.5 min.", "BoltzTraP2, band interpolation and Boltzmann transport, 3 runs (20 atoms, 10 bands): from 3 s (193 irreducible k-points) to 4 s (556 irreducible k-points) on 4 vCPUs (Intel Xeon), summing to 11 s.", "Together these used 88 vCPU-minutes."]}}